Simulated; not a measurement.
{"formula": "FeBO3", "space_group": "P6_3/mmc", "property": "orbital make-up of the electronic states", "method": {"name": "r²SCAN+U (U = 2.5 eV on Fe), with Löwdin's projections of the states", "program": "our DFT code", "known_error": "In our tests on eleven compounds of Cr to Ni, VASP's U, which acts on other orbitals than our DFT code's, gave the d states 1 to 9 points more of the valence edge, in one made the lowest empty state another band's, and moved the d states' centre up by up to 0.4 eV and the anion's p down by up to 0.6 in the five where those were compared, while another choice of orbitals often changes a share by 10 to 60% of itself."}, "notes": ["Our DFT code projects the states on free atoms' orbitals, made orthogonal by Löwdin's method, and our own script averages over energy, so counts and shares are approximate.", "A shell's centre is the mean energy of the middle 80% of its filled states, over all its element's atoms, and its marks are the means around their 10% and 90% points. Its count includes its share of the bonds, so a formally empty shell has one too.", "What a shell has below the lowest energy that is counted, as in the 2s bands of N, O and F, is left out, so its count can be short.", "Energies are from the valence-band top, and states are counted down to −12 eV. A shell may have gaps between its marks, so its centre is a mean and needn't be a level. Weight in a distant band can pull a mark far out, and the centre too.", "The U lowers the filled states of the shell that it acts on and raises the empty ones, so these figures depend on its size.", "The shares of the highest filled and the lowest empty state are means over any states that are degenerate with them. Those within 0.3 eV can differ, since a flatter band nearby can outweigh that state.", "The rest of the states lies in shells that aren't named, such as most elements' outer s, or in no orbital, as between the atoms. Most metals' empty p shells aren't projected on, so their neighbours' counts and shares take in part of that weight.", "The remaining notes are on the crystal's structure and ground state.", "In our tests on oxides, the gap in r²SCAN with a U missed measured ones by 0.5 eV on average, and was about as often too wide as too narrow.", "r²SCAN+U can choose the wrong magnetic order, or give one to a crystal that really has none."], "caution": "The crystal's structure or ground state is in some doubt; see the notes after the results.", "values": {"filled_shells": {"Fe 3d": {"electrons_per_atom": 5.6, "centre_eV": -6.56, "lower_mark_eV": -8.4, "upper_mark_eV": -2.6}, "B 2p": {"electrons_per_atom": 1.0, "centre_eV": -5.3, "lower_mark_eV": -7.7, "upper_mark_eV": -2.8}, "O 2p": {"electrons_per_atom": 5.1, "centre_eV": -3.66, "lower_mark_eV": -7.6, "upper_mark_eV": -1.0}}, "shares_within_0.3_eV_of_the_valence_band_top_percent": {"O 2p": 99}, "shares_within_0.3_eV_of_the_conduction_band_bottom_percent": {"Fe 3d": 91, "O 2p": 8, "the rest": 1}, "shares_of_the_highest_filled_state_percent": {"O 2p": 100}, "shares_of_the_lowest_empty_state_percent": {"Fe 3d": 94, "O 2p": 3, "B 2p": 1, "the rest": 1}}, "structure": {"cell": {"a": 4.96, "c": 5.406}, "sites": [["Fe", "2a", 0, 0, 0], ["B", "2c", "1/3", "2/3", 0.25], ["O", "6h", 0.1737, 0.3474, 0.25]], "relaxed_in": "r²SCAN+U (U = 2.5 eV on Fe)", "starting_structure": "a calculated one from the Alexandria database"}, "ground_state": {"method": "r²SCAN+U", "program": "our DFT code", "energy_above_hull_meV_per_atom": 148, "magnetic_order": "antiferromagnetic"}, "notes_on_the_results": {"notes": ["The remaining notes are on the crystal's structure and ground state.", "The crystal lies 148 meV per atom above another structure of this formula, a measured one (COD 1511131) in space group R-3c.", "A non-collinear magnetic order, of which none was calculated, is likely to be lower."]}, "run_times": {"this_property": ["Our DFT code, r²SCAN+U single point with density of states (20 atoms, 75 k-points, 770-point k-mesh for the density of states, spin-polarised): 37 s on 16 vCPUs (Intel Xeon)."]}}